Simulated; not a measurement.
{"formula": "Eu2RhIrSn4", "space_group": "Amm2", "property": "Mössbauer parameters", "of": {"nucleus": "119Sn"}, "method": {"name": "r²SCAN", "program": "dft", "known_error": "In our tests its isomer shifts missed 27 measured ones by 0.12 mm/s on average, and its splittings were typically a quarter off, and too large for tin(II)."}, "notes": ["The parameters are for atoms at rest. Velocities are for the γ ray of 23.87 keV. The splitting has the sign of eQVzz, for the excited level's tabulated quadrupole moment Q of −132 mb (Stone, IAEA, INDC(NDS)-0833, 2021). A site's number counts its element's sites in the structure's order.", "The hyperfine field rests on the calculated magnetic order, leaves out its orbital and dipolar parts, and isn't given as a value. At Sb in Pd₂MnSb it was 15% too large (Phys. Rev. C 13, OSTI 7362589).", "The isomer shift is against CaSnO₃ or SnO₂, from the density at the nucleus by a straight line that is fitted to the measured shifts of 27 sites. How well it ranks similar crystals hasn't been tested.", "Spin–orbit coupling is left out, which can move the gradients at and beside Eu, Ir and Sn. In our tests it moved some heavy elements' by next to nothing, and Bi's in Bi₂Se₃ by over half.", "The gradients are those of the magnetic state, whose order, uneven filling of the orbitals or slight distortion can give a site a gradient or an asymmetry that the structure's symmetry forbids.", "The remaining notes are on the crystal's structure and ground state.", "r²SCAN puts Eu's filled 4f levels too high, which narrows the gap of a compound of divalent Eu or closes it, and its volume can be 5% too small.", "r²SCAN can choose the wrong magnetic order in a metal."], "caution": "The crystal's structure or ground state is in some doubt; see the notes after the results.", "values": {"sites": {"Sn1": {"isomer_shift_mm_per_s": 1.84, "quadrupole_splitting_mm_per_s": -1.15, "Vzz_1e21_V_per_m2": 13.5, "asymmetry": 0.41, "Vzz_axis": "at 59° to its shortest bond (to Ir)", "contact_hyperfine_field_T": null}, "Sn2": {"isomer_shift_mm_per_s": 1.82, "quadrupole_splitting_mm_per_s": -1.25, "Vzz_1e21_V_per_m2": 14.9, "asymmetry": 0.25, "Vzz_axis": "along c", "contact_hyperfine_field_T": null}}, "mean_isomer_shift_mm_per_s": 1.83}, "structure": {"cell": {"a": 7.489, "b": 4.392, "c": 11.275}, "sites": [["Eu", "2a", 0, 0, 0], ["Eu", "2b", 0.5, 0, 0.1279], ["Rh", "2a", 0, 0, 0.2742], ["Ir", "2b", 0.5, 0, 0.8527], ["Sn", "4c", 0.201, 0, 0.7118], ["Sn", "4c", 0.2973, 0, 0.4131]], "relaxed_in": "r²SCAN", "starting_structure": "a calculated one from the Open Quantum Materials Database"}, "ground_state": {"method": "r²SCAN", "program": "dft", "energy_above_hull_meV_per_atom": 2, "magnetic_order": "ferromagnetic", "kind_of_order_is_decided_in_this_method": false}, "notes_on_the_results": {"notes": ["At Sn1 the calculation gives a contact hyperfine field of −19.5 T, counted as positive along the crystal's net spin moment.", "At Sn2 the calculation gives a contact hyperfine field of −18.3 T, counted as positive along the crystal's net spin moment.", "By Löwdin's projections, Sn1's valence shell holds 1.32 s and 2.67 p electrons, of which the p orbital along the axis of Vzz holds 0.81 electrons, and the two across it 0.93 each on average; Sn2's valence shell holds 1.32 s and 2.66 p electrons, of which the p orbital along the axis of Vzz holds 0.80 electrons, and the two across it 0.93 each on average. These counts move charge from anions to cations, so they compare only between sites with like neighbours, and to about 0.03 electron. In our tests an imbalance of under 0.2 electron followed the gradient poorly. In a few test crystals an s electron was worth about +3.6 mm/s of shift, and a p electron −0.4.", "The remaining notes are on the crystal's structure and ground state.", "The magnetic order is undecided, since the lowest states are too close to rank with confidence.", "Spin–orbit coupling takes the ground state's density of states at the Fermi level from 0.57 to 0.77 per eV per atom. So large a change may come from a sharp peak, and is then unreliable."]}, "run_times": {"this_property": ["r²SCAN single point with electric field gradients, 2 runs (8 atoms, spin-polarised): 2.1 min (960 k-points) and 4.8 min (2,160 k-points) on 16 vCPUs (Intel Xeon).", "r²SCAN single point (8 atoms, 576 k-points, spin-polarised): 1.9 min on 16 vCPUs (Intel Xeon).", "Together these used 2.4 vCPU-hours."]}}